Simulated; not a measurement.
{"property": "binding energies and charge levels of a defect pair", "host": "wurtzite GaN", "formula": "GaN", "space_group": "P6_3mc", "defect": "S on a site of N next to Sc on a site of Ga", "symbol": "S_N–Sc_Ga", "method": "The defects' values and the gaps are calculated by DFT, and not measured. The main ones are the hybrid HSE06's, with r²SCAN's beside them where those were obtained. The program is the DFT code, a plane-wave PAW code, at 420 eV, with one mean-value k-point in each supercell. In every functional the cell is held at r²SCAN's lattice, and the host's sites and the distances between them are r²SCAN's. At each charge r²SCAN relaxed many starts in the small cell (sites, bonds made or broken, spins and random moves), and the best of those in the main cell. HSE06 then relaxed the best few at the charges that might be stable, with further starts where a carrier might settle on one atom. Charged cells have Kumagai and Oba's correction (Phys. Rev. B 89, 195205), by our own code, with the static permittivity. Band edges are the perfect crystal's in the same functional, a hybrid's from a coarse mesh plus r²SCAN's change to a fine one, and they aren't shifted to the measured gap. As a check of the size, r²SCAN's lowest structures were relaxed again in the large cell. There is no spin–orbit coupling, dispersion term or vibrational energy. Each run's spin is collinear and fixed. Open shells with no net spin were tried only on dangling bonds in a covalent crystal, or where some moments had turned over by themselves. Holes on separate anions were mostly tried only with parallel spins, so their net spin is undecided.", "known_error": "Against 60 measured levels of pairs, most of them in Si and none a deep one in an oxide, this method's HSE06 missed by 0.09 eV on average and by at most 0.42, so close levels or spins may be in the wrong order, and 14 of the 60 came out metastable or at or beyond a band's edge. Against 18 measured binding energies HSE06 missed by 0.21 eV on average and by at most 0.74, nearly always binding too strongly. Other functionals' values weren't checked against measurements. Levels in wide-gap oxides and nitrides are probably less sure, since they move with the share of exact exchange. The large cell moved about 95% of r²SCAN's levels and bindings by 0.09 eV or less, though it tends to move a layered host's further. Searching 61 defects again, with three times the random moves, found a lower state in HSE06 for 5 of them, by 0.2 to 0.5 eV, and at 7 of 183 stable charges.", "definitions": "The two parts are nearest neighbours of their kinds of site, and an interstitial lies beside its partner or on an atom beside it. A binding energy is the separate parts' energy less the pair's, so it's positive where they attract. At a fixed charge the parts share it in the cheapest way that their counted states allow, which may leave a hole (h⁺) or an electron (e⁻) to the crystal. At a given Fermi level each has its own stable charge, and electrons come and go at that level. A neutral defect is the lowest of its neutral state and its charged ones with their carriers given to the crystal, at the band's edge or self-trapped. Each charge has the lowest sites, shape and spin that were found for it, so a level may join states on unlike sites. Levels are thermodynamic. Stable charges, structures and unlabelled values are HSE06's. A level at or just beyond an edge is of a localised state, and may lie inside the real gap, above all where HSE06's is too narrow. Another functional's values are for the same charges, from its own valence band, and may lie outside its own gap. They're left out where no such state was obtained in it, or its lowest isn't counted. A state isn't counted if a carrier has over 30% of its weight spread on the far half of the atoms, so shallow, hydrogen-like levels are missing, and such a donor or acceptor shows as charged across the gap. Nor is one in which the host breaks down at an extreme charge, by joining its anions with more holes than the parts bring or by further atoms leaving their sites, though most that have a milder charge's shape do count, as do most pairs with v_O at +2. Such states weren't searched in full. A state's energy is its cell's less the perfect cell's, with its electrons exchanged at the valence band's top and no reservoir for its atoms. Its nearest atoms are in Å from its middle. An atom's moment is the spin in its share of the cell, which can be a neighbour's dangling bond's. A small v is a vacancy.", "notes_with_values_in_HSE06_unless_they_name_another_method": [], "band_gap_eV": {"HSE06": 3.2, "r2SCAN": 2.35}, "binding_energies": {"at_fixed_charge": [{"reaction": "S_N(+1) + Sc_Ga(0) → S_N–Sc_Ga(+1)", "binding_eV": {"HSE06": 0.02, "r2SCAN": 0.04, "r2SCAN_in_the_large_cell": 0.05}}], "by_fermi_level_in_HSE06": [{"fermi_level": "the valence band's top", "reaction": "S_N(+1) + Sc_Ga(0) → S_N–Sc_Ga(+1)", "binding_eV": {"HSE06": 0.02}}, {"fermi_level": "mid-gap", "reaction": "S_N(+1) + Sc_Ga(0) → S_N–Sc_Ga(+1)", "binding_eV": {"HSE06": 0.02}}, {"fermi_level": "the conduction band's bottom", "reaction": "S_N(+1) + Sc_Ga(0) → S_N–Sc_Ga(+1)", "binding_eV": {"HSE06": 0.02}}], "between_neutral_defects_in_HSE06": {"binding_eV": {"HSE06": 0.02}, "with_their_carriers_in_the_crystal": ["S_N–Sc_Ga(+1)", "S_N(+1)"]}, "further_apart_in_r2SCAN": {"charge": 1, "about": "Some pairings beyond nearest neighbours, on the nearest pair's kinds of site, each relaxed once at its spin, with no search. A negative energy means that it's bound more strongly.", "pairings": [{"sites_apart_Å": 3.23, "energy_above_the_nearest_pair_eV": {"r2SCAN": -0.18}}, {"sites_apart_Å": 3.73, "energy_above_the_nearest_pair_eV": {"r2SCAN": -0.02}}, {"sites_apart_Å": 3.74, "energy_above_the_nearest_pair_eV": {"r2SCAN": 0.0}}, {"sites_apart_Å": 3.74, "energy_above_the_nearest_pair_eV": {"r2SCAN": 0.01}}, {"sites_apart_Å": 4.54, "energy_above_the_nearest_pair_eV": {"r2SCAN": 0.07}}, {"sites_apart_Å": 4.54, "energy_above_the_nearest_pair_eV": {"r2SCAN": 0.08}}]}}, "stable_charges_in_HSE06": [1], "charge_transition_levels": [], "parts_alone": {"S_N": {"stable_charges_in_HSE06": [1], "charge_transition_levels": []}, "Sc_Ga": {"stable_charges_in_HSE06": [0], "charge_transition_levels": []}}, "states": [{"method": "HSE06", "charge": 1, "stable_for_fermi_levels_eV": [0.0, 3.2], "net_spin_μB": 0, "structure": "One S lies on a 4-fold site of N, with 3 Ga at 2.26 Å and 1 Sc at 2.48 Å. One Sc lies 0.65 Å from a 4-fold site of Ga, with 4 N at 2.03 to 2.43 Å and 1 S at 2.48 Å. Those two atoms are 2.48 Å apart.", "energy_eV": {"HSE06": 1125.723}, "of_which_Kumagai_Oba_correction_eV": 0.255, "nearest_atoms": ["S 0.00 0.00 1.24", "Sc 0.00 0.00 -1.24", "N 0.00 -2.02 -1.31", "N -1.76 1.01 -1.31", "N 1.76 1.01 -1.31", "Ga 0.00 -2.10 2.07", "Ga -1.82 1.04 2.07", "Ga 1.82 1.04 2.08", "N 0.00 0.00 -3.67"], "next_state_found": {"method": "HSE06", "higher_by_eV": {"HSE06": 0.38}, "net_spin_μB": 0, "structure": "One S lies on a 4-fold site of N, with 3 Ga at 2.25 to 2.27 Å and 1 Sc at 2.39 Å. One Sc lies 0.42 Å from a 4-fold site of Ga, with 3 N at 2.02 Å and 1 S at 2.39 Å. Those two atoms are 2.39 Å apart."}}], "search": {"charges_tried": [-1, 0, 1, 2, 3], "r2SCAN_relaxations_in_the_small_cell": 289, "r2SCAN_relaxations_in_the_main_cell": 12, "HSE06_relaxations": 2}, "host_crystal": {"lattice": "relaxed in r²SCAN", "primitive_cell_Å": ["3.1830 0.0000 0.0000", "-1.5915 2.7566 0.0000", "0.0000 0.0000 5.1833"], "atoms_Å": ["Ga 0.0000 1.8377 0.0001", "Ga 1.5915 0.9189 2.5917", "N 0.0000 1.8377 1.9530", "N 1.5915 0.9189 4.5447"], "static_permittivity_in_r2SCAN_xx_yy_zz": [9.6, 9.6, 10.6], "supercells": {"small": {"atoms": 72, "nearest_image_Å": 9.9}, "main": {"atoms": 156, "nearest_image_Å": 12.6, "matrix": [[3, -1, 1], [-2, -3, 2], [1, -2, -2]], "k_point": [0.23, 0.27, 0.25]}, "large": {"atoms": 312, "nearest_image_Å": 16.4}}}, "run_times": ["search of many r²SCAN relaxations, four at a time, in the small cell, 8 runs (72 atoms): 372 to 1,360 s each on 16 vCPUs (AMD EPYC).", "r²SCAN relaxation, in the main cell, 19 runs: 49 to 262 s each on 8 vCPUs (AMD EPYC, Intel Xeon).", "HSE06 band edges, in the primitive cell (4 atoms): 11 s on 32 vCPUs (AMD EPYC).", "r²SCAN band edges, in the primitive cell, 2 runs (4 atoms): 6 to 9 s each on 32 vCPUs (AMD EPYC).", "HSE06 relaxation, in the main cell, 3 runs: 6 to 7 s each on one H100.", "r²SCAN relaxation, in the large cell: 58 s on 32 vCPUs (AMD EPYC).", "r²SCAN relaxation, in the large cell: 6 s on one H100."]}